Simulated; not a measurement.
{"formula": "Hf2GaN", "space_group": "P6_3/mmc", "property": "Bader charges", "method": {"name": "r²SCAN, with Bader's analysis of the density", "program": "our DFT code", "known_error": "In our tests on over 100 crystals, our DFT code's and VASP's mean charges of an element differed by 0.01 e in the median, and by about 0.3 e at most, in perchlorates, where our DFT code's match a calculation with all the electrons."}, "notes": ["A Bader charge is not an oxidation state: in a salt it's usually smaller, and in an alloy it also counts how the atoms share the space.", "Our own script averages the atoms' charges, and gives any maximum of the density on a bond between two like atoms of a non-metal or metalloid to those atoms.", "Electrons between the atoms, as in an electride, count as an atom's unless the density has a maximum there.", "The values leave out spin–orbit coupling."], "structure": {"cell": {"a": 3.205, "c": 13.829}, "sites": [["Hf", "4f", "1/3", "2/3", 0.5914], ["Ga", "2c", "1/3", "2/3", 0.25], ["N", "2a", 0, 0, 0]], "relaxed_in": "r²SCAN", "starting_structure": "a calculated one, made by putting other elements into a structure from the Materials Project or the Crystallography Open Database and relaxing it with the learned potential PET-OMat"}, "values": {"mean_charges_e": {"Hf": 1.56, "Ga": -1.12, "N": -2.0}, "mean_basin_volumes_Å3": {"Hf": 13.8, "Ga": 22.0, "N": 11.8}}, "ground_state": {"method": "r²SCAN", "program": "our DFT code", "energy_above_hull_meV_per_atom": 46, "magnetic_order": "none"}, "run_times": {"this_property": ["Our DFT code, r²SCAN single point with Bader charges (8 atoms, 900 k-points): 20 s on 4 vCPUs (AMD EPYC)."]}}